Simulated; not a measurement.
{"formula": "HfZr2NbN4", "space_group": "P2/m", "property": "relaxed structure and formation energy", "method": {"name": "r²SCAN", "program": "dft", "known_error": "On compounds other than oxides and halides in our tests, it missed measured formation enthalpies by 0.06 eV per atom and volumes by 1.6% on average. Its competing phases and elements may have used any of our builds. Put on one zero, their energies agreed within 0.13 meV per atom in nine of ten, but about one magnetic run in fifty ended in another state."}, "notes": ["A learned potential took the relaxation's first steps, and DFT finished it. No distortion of lower symmetry was looked for, except any that an order of spins or orbitals brings, so the crystal may be unstable against one.", "The values with spin–orbit coupling rest on a further run, with no atom moved. All the others leave it out.", "The hull is built from a list of measured and predicted phases of these elements, in the same method. Most of those were relaxed by a learned potential and then loosely by DFT, which in a few left the potential's cell as it was.", "In our tests the cohesive energies of 22 transition metals missed by 0.4 eV per atom on average, and a compound carries its elements' errors in proportion.", "The states at the Fermi level are averaged over about 0.1 eV.", "A label such as Zr1 counts that element's sites, in the structure's order.", "The formation energy is relative to hcp Hf, ω-Zr (lower in r²SCAN than its usual form), bcc Nb and N₂ molecules.", "Our list of phases has no other structure of this formula, so none was compared."], "values": {"formation_energy_eV_per_atom": -1.729, "energy_above_hull_meV_per_atom": 79, "cohesive_energy_eV_per_atom": 7.14, "band_gap_eV": 0.0, "states_at_fermi_level_per_eV_per_atom": 0.37, "unenhanced_sommerfeld_coefficient_mJ_per_K2_per_mol_of_atoms": 0.87, "density_g_per_cm3": 9.12, "volume_Å3_per_atom": 11.6, "magnetic_order": "none", "formation_energy_with_spin_orbit_eV_per_atom": -1.727, "band_gap_with_spin_orbit_eV": 0.0, "states_at_fermi_level_with_spin_orbit_per_eV_per_atom": 0.37, "dimensions_of_bonding": 3, "is_polar": false, "nearest_neighbours_Å": {"Hf–N": 2.23, "Zr–N": 2.25, "Nb–N": 2.26}, "neighbours": {"Hf": "6 N at 2.23 Å, 6 Zr at 3.20 Å, 2 Hf at 3.20 Å and 4 Nb at 3.21 Å [HfN₆ octahedron]", "Zr1": "6 N (2 at 2.25 and 4 at 2.26 Å), 4 Hf at 3.20 Å, 2 Nb at 3.20 Å and 6 Zr (2 at 3.20 and 4 at 3.21 Å) [ZrN₆ octahedron]", "Zr2": "6 N at 2.30 Å, 4 Nb at 3.20 Å, 2 Hf at 3.20 Å and 6 Zr (2 at 3.20 and 4 at 3.21 Å) [ZrN₆ octahedron]", "Nb": "6 N (4 at 2.26 and 2 at 2.27 Å), 6 Zr at 3.20 Å, 2 Nb at 3.20 Å and 4 Hf at 3.21 Å [NbN₆ octahedron]", "N1": "1 Hf at 2.23 Å, 3 Zr (2 at 2.26 and 1 at 2.30 Å) and 2 Nb at 2.26 Å", "N2": "2 Hf at 2.23 Å, 3 Zr (1 at 2.25 and 2 at 2.30 Å) and 1 Nb at 2.27 Å"}, "lowest_mixture_of_other_formulas": [{"formula": "HfZrN2", "space_group": "P6_3/mmc", "share_of_atoms": 0.5, "formation_energy_eV_per_atom": -1.97, "structure_is_from": "Alexandria"}, {"formula": "ZrN", "space_group": "P6_3/mmc", "share_of_atoms": 0.25, "formation_energy_eV_per_atom": -1.953, "structure_is_from": "our own calculations"}, {"formula": "NbN", "space_group": "P-62m", "share_of_atoms": 0.25, "formation_energy_eV_per_atom": -1.338, "structure_is_by_analogy": true}], "energy_above_that_mixture_meV_per_atom": 79}, "structure": {"cell": {"a": 5.534, "b": 3.202, "c": 5.556, "beta": 109.48}, "sites": [["Hf", "1a", 0, 0, 0], ["Zr", "1e", 0.5, 0.5, 0], ["Zr", "1g", 0.5, 0, 0.5], ["Nb", "1f", 0, 0.5, 0.5], ["N", "2m", 0.2467, 0, 0.7536], ["N", "2n", 0.2441, 0.5, 0.242]], "relaxed_in": "r²SCAN", "before_relaxation": {"source": "a calculated one from the Alexandria database", "space_group": "P2/m", "cell": {"a": 5.578, "b": 3.221, "c": 5.583, "beta": 109.62}, "sites": [["Hf", "1a", 0, 0, 0], ["Zr", "1e", 0.5, 0.5, 0], ["Zr", "1g", 0.5, 0, 0.5], ["Nb", "1f", 0, 0.5, 0.5], ["N", "2m", 0.2446, 0, 0.753], ["N", "2n", 0.2406, 0.5, 0.242]]}}, "notes_on_the_results": {"notes": ["Through its 6 N, Hf shares edges with 2 Hf, 6 Zr and 4 Nb, and corners with 6 Zr. Through its 6 N, Zr1 shares edges with 4 Hf, 6 Zr and 2 Nb, and corners with 6 Nb. Through its 6 N, Zr2 shares edges with 2 Hf, 6 Zr and 4 Nb, and corners with 6 Hf. Through its 6 N, Nb shares edges with 4 Hf, 6 Zr and 2 Nb, and corners with 6 Zr.", "The ZrN in the mixture lies 16 meV per atom below a measured form, which is in space group Fm-3m (COD 1538058).", "No lower state came from starting with parallel or opposed spins."]}, "run_times": {"relaxation_and_ground_state": ["The learned potential PET-MAD, first guess at the structure, which DFT may not use (8 atoms): 13 s on 4 vCPUs (AMD EPYC).", "r²SCAN single point, 8 runs (8 atoms): from 9 s (378 k-points, light settings) to 20 s (336 k-points, spin-polarised, light settings) on 4 vCPUs (AMD EPYC), summing to 1.9 min.", "r²SCAN single point, 6 runs: from 10 s (8 atoms, 972 k-points) to 15 s (16 atoms, 192 k-points, spin-polarised, light settings) on 16 vCPUs (AMD EPYC), summing to 76 s.", "r²SCAN relaxation, 2 runs (8 atoms): 10 s (384 k-points, 5 steps) and 16 s (972 k-points, 4 steps) on 16 vCPUs (AMD EPYC).", "r²SCAN single point with band energies (8 atoms, 432 k-points, bands at 636 k-points): 12 s on 16 vCPUs (AMD EPYC).", "r²SCAN single point with density of states (8 atoms, 250 k-points, 2,000-point k-mesh for the density of states): 10 s on 16 vCPUs (AMD EPYC).", "r²SCAN+SOC single point with density of states (8 atoms, 250 k-points, 2,000-point k-mesh for the density of states): 35 s on 16 vCPUs (AMD EPYC).", "Together these used 51 vCPU-minutes."]}}